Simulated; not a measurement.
{"formula": "TlPdH2F8", "space_group": "P-1", "property": "band gap", "method": {"name": "HSE06, without phonons or spin–orbit coupling", "program": "dft", "known_error": "In our one test on a magnet of a 4d or 5d metal HSE06's gap was about 2 eV wider than the measured one, and in 44 magnetic insulators of 3d metals it missed by 0.7 eV on average."}, "notes": ["Whether the gap is direct is judged in the zone of the magnetic cell, which is twice as large as the crystal's primitive cell and folds its bands.", "Spin–orbit coupling, which is left out, may narrow this gap.", "In our tests on 202 insulators with thallium, it took 0.15 eV off the gap in the median, and up to 1.0.", "Excitations within a partly filled d shell can absorb light far below this gap.", "The remaining notes are on the crystal's structure and ground state.", "r²SCAN+rVV10 can choose the wrong magnetic order, or give one to a crystal that really has none."], "structure": {"cell": {"a": 3.414, "b": 4.819, "c": 9.066, "alpha": 74.33, "beta": 80.84, "gamma": 69.29}, "sites": [["Tl", "1a", 0, 0, 0], ["Pd", "1g", 0, 0.5, 0.5], ["H", "2i", 0.0145, 0.7375, 0.7426], ["F", "2i", 0.0824, 0.4688, 0.2844], ["F", "2i", 0.0928, 0.9133, 0.7676], ["F", "2i", 0.37, 0.3027, 0.9604], ["F", "2i", 0.4234, 0.7752, 0.4633]], "relaxed_in": "r²SCAN+rVV10", "starting_structure": "a calculated one from the Alexandria database"}, "values": {"band_gap_eV": 2.61, "gap_type": "indirect", "least_direct_gap_eV": 2.68, "band_gap_with_spin_orbit_eV": null, "sizes_of_the_largest_moments_within_atomic_spheres_μB": {"Pd": 0.61}}, "ground_state": {"method": "r²SCAN+rVV10", "program": "dft", "energy_above_hull_meV_per_atom": 68, "band_gap_eV": 1.05, "band_gap_with_spin_orbit_eV": 1.04, "magnetic_order": "antiferromagnetic"}, "notes_on_the_results": {"notes": ["HSE06 with spin–orbit coupling isn't set up here for magnets. The change that the coupling makes in r²SCAN+rVV10 would leave a gap of 2.60 eV, but what it does to this partly filled shell there needn't hold in HSE06."]}, "run_times": {"this_property": ["HSE06 single point with band energies (24 atoms, 30 k-points, bands at 8 k-points, spin-polarised): 1.9 min on 16 vCPUs (Intel Xeon)."]}}